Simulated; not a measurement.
{"formula": "La2SnBi5", "space_group": "Cmmm", "property": "relaxed structure and formation energy", "method": {"name": "r²SCAN+rVV10", "program": "dft"}, "notes": ["A learned potential took the relaxation's first steps, and DFT finished it. No distortion of lower symmetry was looked for, except any that an order of spins or orbitals brings, so the crystal may be unstable against one.", "The values with spin–orbit coupling rest on a further run, with no atom moved. All the others leave it out.", "The hull is built from a list of measured and predicted phases of these elements, in the same method. Most of those were relaxed by a learned potential and then loosely by DFT, which in a few left the potential's cell as it was.", "Without spin–orbit coupling, which lowers free atoms of Tl, Pb, Bi and Po, the cohesive energy is too high.", "The states at the Fermi level are averaged over about 0.1 eV.", "A label such as Bi1 counts that element's sites, in the structure's order.", "The formation energy is relative to double hcp La, grey Sn and rhombohedral Bi.", "Our list of phases has no other structure of this formula, so none was compared."], "values": {"formation_energy_eV_per_atom": -0.621, "energy_above_hull_meV_per_atom": 44, "cohesive_energy_eV_per_atom": 3.7, "band_gap_eV": 0.0, "states_at_fermi_level_per_eV_per_atom": 0.54, "unenhanced_sommerfeld_coefficient_mJ_per_K2_per_mol_of_atoms": 1.28, "density_g_per_cm3": 9.88, "volume_Å3_per_atom": 30.27, "magnetic_order": "none", "formation_energy_with_spin_orbit_eV_per_atom": -0.613, "band_gap_with_spin_orbit_eV": 0.0, "states_at_fermi_level_with_spin_orbit_per_eV_per_atom": 0.64, "dimensions_of_bonding": 3, "is_polar": false, "nearest_neighbours_Å": {"La–Bi": 3.43, "Bi–Bi": 3.46, "Sn–Bi": 3.46}, "neighbours": {"La": "10 Bi (2 at 3.43, 6 at 3.50 and 2 at 3.52 Å) and 2 Sn at 3.54 Å [cuboctahedron]", "Sn": "8 Bi at 3.46 Å and 4 La at 3.54 Å", "Bi1": "8 Bi (4 at 3.46 and 4 at 3.55 Å) and 4 La at 3.52 Å", "Bi2": "6 Bi (2 at 3.46 and 4 at 3.53 Å), 2 Sn at 3.46 Å and 4 La at 3.50 Å", "Bi3": "4 La (2 at 3.43 and 2 at 3.50 Å), 2 Sn at 3.46 Å and 6 Bi (4 at 3.53 and 2 at 3.55 Å) [cuboctahedron]"}, "lowest_mixture_of_other_formulas": [{"formula": "LaBi2", "space_group": "C2/m", "share_of_atoms": 0.75, "formation_energy_eV_per_atom": -0.887, "structure_is_from": "our own calculations"}, {"formula": "Bi", "share_of_atoms": 0.125}, {"formula": "Sn", "share_of_atoms": 0.125}], "energy_above_that_mixture_meV_per_atom": 44}, "structure": {"cell": {"a": 9.734, "b": 9.866, "c": 5.044}, "sites": [["La", "4i", 0, 0.2484, 0], ["Sn", "2c", 0.5, 0, 0.5], ["Bi", "2d", 0, 0, 0.5], ["Bi", "4f", 0.25, 0.25, 0.5], ["Bi", "4g", 0.2563, 0, 0]], "relaxed_in": "r²SCAN+rVV10", "before_relaxation": {"source": "a calculated one from the Alexandria database", "space_group": "Cmmm", "cell": {"a": 9.558, "b": 10.251, "c": 5.08}, "sites": [["La", "4i", 0, 0.2489, 0], ["Sn", "2c", 0.5, 0, 0.5], ["Bi", "2d", 0, 0, 0.5], ["Bi", "4f", 0.25, 0.25, 0.5], ["Bi", "4g", 0.254, 0, 0]]}}, "notes_on_the_results": {"notes": ["No moments survive from a start with parallel spins."], "on_the_method": {"known_error": "On compounds with a large volume per atom in our tests, it missed measured formation enthalpies by 0.06 eV per atom and volumes by 1.7% on average. Its competing phases and elements may have used any of our builds. Put on one zero, their energies agreed within 0.13 meV per atom in nine of ten, but about one magnetic run in fifty ended in another state."}}, "run_times": {"relaxation_and_ground_state": ["The learned potential PET-MAD, first guess at the structure, which DFT may not use (8 atoms): 22 s on 4 vCPUs (Intel Xeon).", "r²SCAN+rVV10 single point, 4 runs (8 atoms): from 9 s (128 k-points, light settings) to 20 s (350 k-points) on 4 vCPUs (AMD EPYC), summing to 59 s.", "r²SCAN+rVV10 relaxation, 2 runs (8 atoms): 13 s (168 k-points, 8 steps) and 17 s (350 k-points, 5 steps) on 16 vCPUs (AMD EPYC).", "r²SCAN+rVV10 single point with band energies (8 atoms, 180 k-points, bands at 171 k-points): 9 s on 16 vCPUs (AMD EPYC).", "r²SCAN+rVV10 single point with density of states (8 atoms, 90 k-points, 720-point k-mesh for the density of states): 12 s on 16 vCPUs (AMD EPYC).", "r²SCAN+rVV10+SOC single point with density of states (8 atoms, 90 k-points, 720-point k-mesh for the density of states): 25 s on 16 vCPUs (AMD EPYC).", "Together these used 26 vCPU-minutes."]}}